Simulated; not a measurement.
{"formula": "CaCu3Ru4O12", "space_group": "Im-3", "property": "Bader charges", "method": {"name": "r²SCAN, with Bader's analysis of the density", "program": "our DFT code", "known_error": "In our tests on over 100 crystals, our DFT code's and VASP's mean charges of an element differed by 0.01 e in the median, and by about 0.3 e at most, in perchlorates, where our DFT code's match a calculation with all the electrons."}, "notes": ["A Bader charge is not an oxidation state: in a salt it's usually smaller, and in an alloy it also counts how the atoms share the space.", "Our own script averages the atoms' charges, and gives any maximum of the density on a bond between two like atoms of a non-metal or metalloid to those atoms.", "Electrons between the atoms, as in an electride, count as an atom's unless the density has a maximum there.", "The remaining notes are on the crystal's structure and ground state.", "r²SCAN binds monovalent Cu in oxides too weakly against divalent Cu and the metal, by about 0.1 eV for each Cu atom in our test against measurement. So it makes Cu₂O unstable against CuO and Cu, though the real one is stable.", "Without a U, r²SCAN can turn an insulating oxide or halide with moments into a metal.", "r²SCAN can give a metal moments that are too large, or that the real one lacks, and can choose the wrong order."], "caution": "The crystal's structure or ground state is in some doubt; see the notes after the results.", "structure": {"cell": {"a": 7.411}, "sites": [["Ca", "2a", 0, 0, 0], ["Cu", "6b", 0, 0.5, 0.5], ["Ru", "8c", 0.25, 0.25, 0.25], ["O", "24g", 0, 0.1724, 0.3082]], "relaxed_in": "r²SCAN", "starting_structure": "a measured one from the Crystallography Open Database"}, "values": {"mean_charges_e": {"Ca": 1.62, "Cu": 1.21, "Ru": 1.82, "O": -1.04}, "mean_basin_volumes_Å3": {"Ca": 11.0, "Cu": 9.3, "Ru": 10.6, "O": 10.2}}, "ground_state": {"method": "r²SCAN", "program": "our DFT code", "energy_above_hull_meV_per_atom": 5, "magnetic_order": "ferrimagnetic"}, "notes_on_the_results": {"notes": ["The remaining notes are on the crystal's structure and ground state.", "The ground state leaves out spin–orbit coupling, which is strong on Ru, and can change or remove the moments, and with them the order and any gap."]}, "run_times": {"this_property": ["Our DFT code, r²SCAN single point with Bader charges (20 atoms, 8×8×8 k-mesh, spin-polarised): 22 s on 16 vCPUs (AMD EPYC)."]}}